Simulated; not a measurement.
{"formula": "BaAmF5", "space_group": "C2/c", "property": "relaxed structure and formation energy", "method": {"name": "r²SCAN", "program": "dft", "known_error": "On compounds of Pa to Cm in our tests, with or without rVV10, it missed over 50 measured formation enthalpies by 0.07 to 0.08 eV per atom and 147 volumes by 2.2% on average."}, "notes": ["One compound that might be among its lowest competing phases, Ba₄Am₃F₁₇ (structure by analogy, space group P1, with 48 atoms in its primitive cell), went uncalculated, so the energy above the hull may be too low.", "DFT took every step of the relaxation. No distortion of lower symmetry was looked for, except any that an order of spins or orbitals brings, so the crystal may be unstable against one.", "The values with spin–orbit coupling rest on a further run, with no atom moved and the spins started along c. All the others leave it out. With Pa to Cm we haven't tested the coupling's effect on the formation energy against measurement, and it can differ much between functionals and between programs.", "The hull is built from a list of measured and predicted phases of these elements, in the same method. Most of those were relaxed by a learned potential and then loosely by DFT, which in a few left the potential's cell as it was.", "In our tests the cohesive energies of Th to Cm missed by up to 1 eV per atom.", "The density takes Am's mass number as 243.", "A label such as F1 counts that element's sites, in the structure's order.", "The formation energy is relative to bcc Ba, distorted double hcp Am (antiferromagnetic in r²SCAN, unlike the real metal) and F₂ molecules.", "Our list of phases has no other structure of this formula, so none was compared.", "Nearly all the compounds of Am from which the hull is built are copies of like elements' compounds, so a missing competing phase is likelier than usual.", "A partly filled 5f shell has several states in r²SCAN, and a calculation can end in one that is up to 0.1 eV per atom above the lowest, with another gap and another ranking of the magnetic orders. In our tests against measurement, r²SCAN bound trivalent americium too weakly, by about 0.8 eV for each Am atom, and tetravalent by 0.4. So it can make americium divalent where it really isn't.", "The moments on americium are the spins alone, without the orbital moment. In trivalent americium, the usual kind, the orbital moment cancels the spin, so americium may really have no moment.", "Americium has no stable isotope, so this crystal is radioactive.", "With spin–orbit coupling a gap in r²SCAN is usually too narrow, so it needn't be nearer the real one than the gap without.", "r²SCAN can choose the wrong magnetic order, or give one to a crystal that really has none."], "caution": "Some of these results are doubtful; see the notes after them.", "structure": {"cell": {"a": 4.506, "b": 16.578, "c": 6.026, "beta": 92.91}, "sites": [["Ba", "4e", 0, 0.176, 0.25], ["Am", "4e", 0, 0.4254, 0.25], ["F", "4e", 0, 0.8797, 0.25], ["F", "8f", 0.0133, 0.3121, 0.0061], ["F", "8f", 0.2273, 0.4606, 0.6007]], "relaxed_in": "r²SCAN", "before_relaxation": {"source": "a guess, made by putting other elements into another crystal's structure, with its cell estimated from like compounds, by learned potentials and a fit to DFT's volumes", "space_group": "C2/c", "cell": {"a": 4.542, "b": 16.556, "c": 6.007, "beta": 92.61}, "sites": [["Ba", "4e", 0, 0.175, 0.25], ["Am", "4e", 0, 0.425, 0.25], ["F", "4e", 0, 0.8794, 0.25], ["F", "8f", 0.0104, 0.313, 0.006], ["F", "8f", 0.2271, 0.4625, 0.598]]}}, "values": {"formation_energy_eV_per_atom": -4.104, "energy_above_hull_meV_per_atom": 0, "cohesive_energy_eV_per_atom": 5.35, "band_gap_eV": 0.9, "gap_is_direct": false, "least_direct_gap_eV": 0.92, "density_g_per_cm3": 7.02, "volume_Å3_per_atom": 16.05, "magnetic_order": "antiferromagnetic", "kind_of_order_is_decided_in_this_method": true, "net_moment_μB_per_formula_unit": 0.0, "formation_energy_with_spin_orbit_eV_per_atom": -4.12, "band_gap_with_spin_orbit_eV": 0.54, "dimensions_of_bonding": 3, "is_polar": false, "nearest_neighbours_Å": {"Am–F": 2.35, "Ba–F": 2.7}, "neighbours": {"Ba": "10 F (8 at 2.70 to 2.75 and 2 at 3.15 Å)", "Am": "8 F at 2.35 to 2.39 Å [AmF₈ square antiprism]", "F1": "2 Am at 2.38 Å (143° apart) and 2 Ba at 3.15 Å", "F2": "1 Am at 2.39 Å and 3 Ba (1 at 2.70, 1 at 2.72 and 1 at 2.75 Å)", "F3": "2 Am at 2.35 and 2.37 Å (111° apart) and 1 Ba at 2.71 Å"}, "shortest_distances_of_other_pairs_Å": {"Am–Am": 3.9}, "lowest_mixture_of_other_formulas": [{"formula": "AmF3", "space_group": "P6_3cm", "share_of_atoms": 0.571, "formation_energy_eV_per_atom": -4.032, "structure_is_by_analogy": true}, {"formula": "BaF2", "space_group": "Fm-3m", "share_of_atoms": 0.429, "formation_energy_eV_per_atom": -4.183, "structure_is_from": "the Materials Project"}], "energy_above_that_mixture_meV_per_atom": -7}, "notes_on_the_results": {"notes": ["Through its 10 F, Ba shares faces with 2 Am, edges with 6 Ba and 3 Am, and corners with 2 Ba and 2 Am. Through its 8 F, Am shares faces with 2 Ba, edges with 3 Ba and 2 Am, and corners with 2 Ba and 2 Am.", "The relaxed crystal is itself among the listed phases, one built by analogy with a form of BaYF₅.", "The band gap is indirect, from the zone-boundary point k = (0.5, 0.5, −0.5) to the zone-boundary point k = (0, 1, 0.5). The least direct gap lies at the zone-boundary point k = (0, 1, 0.5). r²SCAN puts the filled 5f levels of americium too high and the empty ones too low, so the real gap may be much wider than r²SCAN's, as it was by 1.5 to 2 eV in our tests of three dioxides. Here k is in the reciprocal axes of the conventional cell."]}, "run_times": {"relaxation_and_ground_state": ["r²SCAN single point (14 atoms, 40 k-points, spin-polarised): 61 s on 4 vCPUs (Intel Xeon).", "r²SCAN single point, 15 runs (spin-polarised): from 11 s (14 atoms, 120 k-points, light settings) to 82 s (14 atoms, 288 k-points) on 16 vCPUs, summing to 8.0 min.", "r²SCAN relaxation (14 atoms, 80 k-points, spin-polarised, 7 steps): 46 s on 16 vCPUs (AMD EPYC).", "r²SCAN single point with band energies, 2 runs (14 atoms, 162 k-points, spin-polarised): 44 s (bands at 194 k-points) and 86 s (bands at 40 k-points) on 16 vCPUs.", "r²SCAN single point with band energies (14 atoms, 48 k-points, bands at 13 k-points, spin-polarised): 2.2 min on 4 vCPUs (Intel Xeon).", "r²SCAN+SOC single point with band energies, 2 runs (14 atoms, 48 k-points): 70 s (bands at 13 k-points) and 17 min (with a search for the band edges over many further k-points) on 16 vCPUs.", "Together these used 7.9 vCPU-hours."]}}